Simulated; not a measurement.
{"formula": "SrAu2ZnSi", "space_group": "I-4m2", "property": "Bader charges", "method": {"name": "r²SCAN, with Bader's analysis of the density", "program": "our DFT code", "known_error": "In our tests on over 100 crystals, our DFT code's and VASP's mean charges of an element differed by 0.01 e in the median, and by about 0.3 e at most, in perchlorates, where our DFT code's match a calculation with all the electrons."}, "notes": ["A Bader charge is not an oxidation state: in a salt it's usually smaller, and in an alloy it also counts how the atoms share the space.", "Our own script averages the atoms' charges, and gives any maximum of the density on a bond between two like atoms of a non-metal or metalloid to those atoms.", "Electrons between the atoms, as in an electride, count as an atom's unless the density has a maximum there.", "The values leave out spin–orbit coupling."], "values": {"mean_charges_e": {"Sr": 1.46, "Au": -1.12, "Zn": 0.4, "Si": 0.38}, "mean_basin_volumes_Å3": {"Sr": 18.9, "Au": 27.0, "Zn": 14.5, "Si": 17.0}}, "structure": {"cell": {"a": 4.459, "c": 10.491}, "sites": [["Sr", "2a", 0, 0, 0], ["Au", "4e", 0, 0, 0.3651], ["Zn", "2c", 0, 0.5, 0.25], ["Si", "2d", 0, 0.5, 0.75]], "relaxed_in": "r²SCAN", "starting_structure": "a calculated one from the Open Quantum Materials Database"}, "ground_state": {"method": "r²SCAN", "program": "our DFT code", "energy_above_hull_meV_per_atom": 41, "magnetic_order": "none"}, "run_times": {"this_property": ["Our DFT code, r²SCAN single point with Bader charges (5 atoms, 864 k-points): 20 s on 4 vCPUs (AMD EPYC)."]}}